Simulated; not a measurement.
{"formula": "PtAuGa", "space_group": "Imm2", "property": "plasma frequency and Fermi velocity", "method": {"name": "r²SCAN", "program": "The DFT code and BoltzTraP2 26.3.1", "known_error": "In our tests on 28 metals, its plasma frequencies missed the measured ones by 13% in the median and were mostly too high, most of all in the magnets Fe and FeSn, at 1.7 and 2.6 times the measured."}, "notes": ["BoltzTraP2 interpolated the bands from 560 irreducible k-points. The sums over the Fermi surface are at 300 K, without spin–orbit coupling. The plasma frequency is Drude's, unscreened. All electrons are taken to have one mean free path λ, which isn't calculated. Correlations that make electrons heavier are left out."], "values": {"plasma_frequency_eV": 4.95, "rms_fermi_velocity_1e5_m_per_s": 6.93, "resistivity_times_mean_free_path_1e-16_ohm_m2": 15.0, "lowest_plasma_frequency_eV": 4.17, "highest_plasma_frequency_eV": 5.41, "resistivity_times_mean_free_path_along_best_axis_1e-16_ohm_m2": 13.2, "resistivity_times_mean_free_path_along_worst_axis_1e-16_ohm_m2": 19.4}, "structure": {"cell": {"a": 4.001, "b": 12.638, "c": 6.145}, "sites": [["Pt", "2a", 0, 0, 0], ["Pt", "4d", 0, 0.3355, 0.461], ["Au", "2b", 0, 0.5, 0.8245], ["Au", "4d", 0, 0.1295, 0.5996], ["Ga", "2b", 0, 0.5, 0.2339], ["Ga", "4d", 0, 0.1887, 0.1912]], "relaxed_in": "r²SCAN", "starting_structure": "a calculated one from the Alexandria database"}, "ground_state": {"method": "r²SCAN", "program": "dft", "energy_above_hull_meV_per_atom": 109, "magnetic_order": "none"}, "notes_on_the_results": {"notes": ["The plasma frequency is 5.41 eV along c, 5.20 along a and 4.17 along b, with a root mean square of 4.95. On their own k-mesh, these sums have 0.34 states per eV and atom at the Fermi level.", "The resistivity times λ is 13.2 × 10⁻¹⁶ Ω m² along c, 13.7 along a and 19.4 along b, with a harmonic mean of 15.0."]}, "run_times": {"this_property": ["r²SCAN single point with band energies (9 atoms, 320 k-points, bands at 93 k-points): 50 s on 4 vCPUs (Intel Xeon).", "r²SCAN single point with band energies, 4 runs (9 atoms, 320 k-points): from 11 s (bands at 249 k-points) to 68 s (bands at 560 k-points) on 16 vCPUs, summing to 2.6 min.", "BoltzTraP2, band interpolation and Boltzmann transport, 3 runs (9 atoms, 4 bands): from 14 s (249 irreducible k-points) to 19 s (560 irreducible k-points) on 4 vCPUs (AMD EPYC), summing to 52 s.", "Together these used 48 vCPU-minutes."]}}